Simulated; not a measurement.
{"formula": "LaY4Au5", "space_group": "P4/mmm", "property": "Mössbauer parameters", "of": {"nucleus": "197Au"}, "method": {"name": "r²SCAN", "program": "dft", "known_error": "Those of linear gold(I) were 11 to 38% too small, and those of square-planar gold(III) up to 1.9 mm/s off, most of all where the measured one is near zero."}, "notes": ["Spin–orbit coupling is left out, which can move the gradients at and beside Au. In our tests it moved some heavy elements' by next to nothing, and Bi's in Bi₂Se₃ by over half.", "The line was fitted to shifts from −1.47 to +2.45 mm/s, so one outside that range may be further off."], "caution": "Some of these results are doubtful; see the notes after them.", "structure": {"cell": {"a": 3.614, "c": 18.171}, "sites": [["La", "1a", 0, 0, 0], ["Y", "2g", 0, 0, 0.2066], ["Y", "2g", 0, 0, 0.4023], ["Au", "1d", 0.5, 0.5, 0.5], ["Au", "2h", 0.5, 0.5, 0.1152], ["Au", "2h", 0.5, 0.5, 0.3039]], "relaxed_in": "r²SCAN", "starting_structure": "a calculated one from the Alexandria database"}, "values": {"sites": {"Au1": {"isomer_shift_mm_per_s": null, "quadrupole_splitting_mm_per_s": 0.28, "Vzz_1e21_V_per_m2": 2.64, "asymmetry": 0, "Vzz_axis": "along c"}, "Au2": {"isomer_shift_mm_per_s": null, "quadrupole_splitting_mm_per_s": -0.3, "Vzz_1e21_V_per_m2": -2.81, "asymmetry": 0, "Vzz_axis": "along c"}, "Au3": {"isomer_shift_mm_per_s": null, "quadrupole_splitting_mm_per_s": -0.28, "Vzz_1e21_V_per_m2": -2.6, "asymmetry": 0, "Vzz_axis": "along c (towards a neighbouring Au)"}}}, "ground_state": {"method": "r²SCAN", "program": "dft", "energy_above_hull_meV_per_atom": 47, "magnetic_order": "none"}, "notes_on_the_results": {"notes": ["The parameters are for atoms at rest. Velocities are for the γ ray of 77.3 keV. The splitting has the sign of eQVzz, for the ground level's tabulated quadrupole moment Q of +547 mb (Stone, IAEA, INDC(NDS)-0833, 2021). A site's number counts its element's sites in the structure's order.", "At Au1 the isomer shift comes out as +5.99 mm/s.", "At Au1, a coarser mesh of k-points changes the quadrupole splitting by 0.03 mm/s.", "At Au2 the isomer shift comes out as +6.36 mm/s.", "At Au3 the isomer shift comes out as +5.83 mm/s.", "By Löwdin's projections in the DFT code, Au1's d orbitals hold 9.61 electrons, and dxy + dx²−y² − (dxz + dyz)/2 − dz² is −0.01, with z along the axis of Vzz; Au2's d orbitals hold 9.59 electrons, and dxy + dx²−y² − (dxz + dyz)/2 − dz² is +0.01, with z along the axis of Vzz; Au3's d orbitals hold 9.60 electrons, and dxy + dx²−y² − (dxz + dyz)/2 − dz² is 0.00, with z along the axis of Vzz. These counts move charge from anions to cations, so they compare only between sites with like neighbours, and to about 0.03 electron. A positive imbalance makes Vzz more positive, but uneven p orbitals, which aren't counted, often outweigh it.", "The isomer shift is against a source in Pt, from the density at the nucleus by a straight line that is fitted to the measured shifts of 12 sites. It misses those by nearly a fifth of their range, so the shift isn't given as a value."]}, "run_times": {"this_property": ["r²SCAN single point with electric field gradients (10 atoms, 1,734 k-points): 52 s on 4 vCPUs (Intel Xeon).", "r²SCAN single point with electric field gradients on a coarser k-mesh as a check (10 atoms, 784 k-points): 72 s on 4 vCPUs (Intel Xeon).", "r²SCAN single point (10 atoms, 392 k-points): 41 s on 4 vCPUs (AMD EPYC).", "Together these used 11 vCPU-minutes."]}}